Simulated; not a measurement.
{"formula": "CsCl4", "space_group": "P2_1/c", "property": "refractive index and optical absorption", "method": {"name": "r²SCAN+rVV10 by independent particles, moved to HSE06's gap, without excitons, local fields, phonons or spin–orbit coupling", "program": "dft", "known_error": "In our tests on 54 crystals with direct gaps over 1.2 eV, it missed the refractive index measured below the gap by 3% on average, while Abbe numbers were about a quarter too high, and absorption near the edge was often only half the measured."}, "notes": ["Local fields, which are strong in a molecule or a molecular ion, would lower the index most along its bonds, and can halve the birefringence.", "The onsets share the error of HSE06's gap. In our tests on 150 semiconductors to which it gave 1 to 4 eV, HSE06 missed the measured gap by 0.3 eV on average, and was up to about 1 eV too narrow in ionic ones.", "Coordinates of k are in the reciprocal axes of the conventional cell.", "The remaining notes are on the crystal's structure and ground state.", "DFT overbinds the Cl₃⁻ ion. In our test of the free ion, Cl⁻ and Cl₂ bind by 1.07 eV in CCSD(T), but by 1.50 in r²SCAN and 1.29 in HSE06. So a crystal that holds it can seem more stable than it is, by about that difference for each ion. In our tests on three salts of Br₃⁻ and I₃⁻, which are measured from the solid halogens, r²SCAN and HSE06 differed by under 0.1 eV, against 0.6 to 0.7 for those of F₃⁻.", "The gap of a halide in r²SCAN+rVV10 is typically 25 to 35% too narrow, by our tests."], "structure": {"cell": {"a": 8.849, "b": 7.517, "c": 10.198, "beta": 114.35}, "sites": [["Cs", "4e", 0.2215, 0.1428, 0.3052], ["Cl", "4e", 0.0507, 0.6261, 0.9985], ["Cl", "4e", 0.1792, 0.5431, 0.4631], ["Cl", "4e", 0.3704, 0.7027, 0.3952], ["Cl", "4e", 0.4627, 0.1341, 0.6703]], "relaxed_in": "r²SCAN+rVV10", "starting_structure": "a guess, made by putting other elements into another crystal's structure, and relaxing or resizing it with learned potentials"}, "values": {"refractive_index_at_long_wavelengths": 1.97, "electronic_permittivity": 3.88, "refractive_index_at_589_nm": 2.08, "refractive_index_at_589_nm_by_polarisation": {"at 42° from c": 1.59, "along b": 2.22, "at 17° from a": 2.34}, "birefringence_at_long_wavelengths": 0.614, "birefringence_at_589_nm": 0.75, "abbe_number": 11, "onset_of_direct_absorption_at_1_per_μm_eV": 3.83, "onset_above_band_gap_eV": 0.0, "onset_of_direct_absorption_at_10_per_μm_eV": 3.83, "direct_absorption_at_589_nm_per_μm": 0, "efficiency_of_an_ideal_solar_cell_0.5_μm_thick_by_direct_absorption_percent": 0.2}, "ground_state": {"method": "r²SCAN+rVV10", "program": "dft", "energy_above_hull_meV_per_atom": 1, "magnetic_order": "none"}, "notes_on_the_results": {"notes": ["Every transition is moved up by 1.02 eV, which makes the least direct gap 3.83 eV, as in HSE06. That is also its band gap, to within 0.02 eV.", "The transition across r²SCAN+rVV10's least direct gap, at a point near k = (0.06, 0.41, −0.03), is weak: its Kane energy 2|p|²/m is 0.61 eV, as a mean over polarisations. That is summed over the 2 transitions within about 0.03 eV of the lowest. The first transition at that point whose mean Kane energy is 1 eV or more lies 0.81 eV higher. But absorption is strong just above that gap, so the transition across the least direct gap doesn't describe the edge.", "Some polarisation reaches 1 per μm at 3.83 eV, and at 3.99 eV all of them do, a spread of 0.17 eV. The first polarisation lies along b and the last at 40° from c, 90° apart.", "Up to 11 eV, the mean ε₂, smoothed by 0.1 eV, has peaks of 4.4 at 4.0 eV, 18 at 4.6 eV, 3.4 at 5.3 eV and 2.8 at 9.0 eV."]}, "run_times": {"this_property": ["HSE06 single point with band energies (20 atoms, 3×3×3 k-mesh, bands at 12 k-points): 84 s on 32 vCPUs (Intel Xeon).", "r²SCAN+rVV10 single point with independent-particle optics (20 atoms, 30 k-points, 182 bands, k·p interpolation between the k-points): 44 s on 16 vCPUs (Intel Xeon).", "r²SCAN+rVV10 single point with independent-particle optics (20 atoms, 30 k-points, 1 k-point for the optics, 45 empty bands): 23 s on 16 vCPUs (Intel Xeon).", "Together these used 63 vCPU-minutes."]}}